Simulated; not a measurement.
{"formula": "AlV3O9", "space_group": "C2/c", "property": "point defect", "of": {"defect": "Mg on Al's site"}, "method": {"name": "HSE06 supercell at one k-point, with the atoms held where r²SCAN left them after a search in PBEsol, and corrected for its size", "program": "VASP 6.6.1, with our DFT code for the band gap and the permittivities, and pydefect 0.10.1 for the correction", "known_error": "Only two deep acceptors' levels were checked, which were 0.06 and 0.13 eV deeper than measured; it binds localised holes less deeply than our study in r²SCAN, by up to 2 eV in the widest gaps."}, "notes": ["Charges from +1 to −1 were calculated, in a supercell of 78 atoms whose images lie 9.8 Å apart. There, at one mean-value k-point, away from Γ, VASP relaxed ten defect structures with PBEsol, and then, with r²SCAN, the best at each charge that the defect held. A relaxation stops, often at its first step in the second functional, once it is predicted to gain under 4 meV more in the first or 8 meV in the second, and that gain is counted. One that runs out of steps may have up to 50 meV left. The size correction (after Kumagai and Oba) uses a static permittivity of 8.2 to 9.3 by axis.", "This Mg has no valence electron left to give once the defect's charge is −1, so at +1 the further holes are on the host's atoms. Only the nearest neighbours are listed, so longer bonds may be left out.", "In such a compound of V, HSE06's gap may be too wide as well as too narrow, and the levels' depths err with it.", "The remaining notes are on the crystal's structure and ground state.", "In our tests on thirteen oxides of pentavalent V, the gap in r²SCAN was from 13% narrower than the measured one to 30% wider, and more often wider."], "caution": "Some of these results are doubtful; see the notes after them.", "values": {"host_band_gap_eV": 3.9, "stable_charges": [1, -1], "transition_levels": [{"charges": "+1/-1", "above_valence_band_eV": 0.79, "below_conduction_band_eV": 3.11}]}, "structure": {"cell": {"a": 13.834, "b": 6.854, "c": 9.838, "beta": 125.85}, "sites": [["Al", "4c", 0.25, 0.25, 0], ["V", "4e", 0, 0.4858, 0.25], ["V", "8f", 0.1248, 0.1031, 0.1823], ["O", "4a", 0, 0, 0], ["O", "8f", 0.0734, 0.3337, 0.1939], ["O", "8f", 0.1033, 0.3762, 0.9076], ["O", "8f", 0.1693, 0.0355, 0.8476], ["O", "8f", 0.2333, 0.1294, 0.1586]], "relaxed_in": "r²SCAN", "starting_structure": "a calculated one from the Alexandria database"}, "ground_state": {"method": "r²SCAN", "program": "our DFT code", "energy_above_hull_meV_per_atom": 7, "magnetic_order": "none"}, "notes_on_the_results": {"notes": ["VASP then ran HSE06 on three of the defect's structures and on the perfect cell, with the atoms held. Those are the states that were stable in r²SCAN or might become so, and the hybrid hasn't tested any other charge. The valence-band top is the perfect cell's highest level, moved by r²SCAN's step from its k-point to the true top, and the gap of 3.9 eV is HSE06's by our DFT code.", "As the Fermi level rises through the gap, the defect's charge goes from +1 to −1. (+1/−1) lies 0.79 eV above the valence-band top and 3.11 eV below the conduction-band bottom. It takes more than one electron at once (negative U), and there the charge 0 lies 0.12 eV higher.", "Counting from the valence-band top, the study from r²SCAN's energies, in the same gap, has (+1/0) unsettled at 0.64 eV; (0/−1) at 0.85 eV. That study's energy at a charge of 0 isn't plain r²SCAN's, whose self-interaction tends to spread a carrier. The trapped hole's energy is taken from its orbital, as calculated in the same structure without that carrier.", "At a charge of −1, it has 6 O at 2.03 to 2.08 Å, where Al had 6 O at 1.88 to 1.92 Å. At a charge of +1, it has 6 O at 1.94 to 2.33 Å, where Al had 6 O at 1.88 to 1.92 Å, and lies 0.5 Å off the site, and one O atom has moved 1.0 Å off its site, and two O have formed a bond of 1.43 Å.", "At a charge of +1, HSE06 leaves a force of 1.4 eV/Å, net of any in the perfect cell, on an atom, so that state might gain up to some tenths of an eV by relaxing. With self-interaction taken out, the study in r²SCAN traps a hole 0.85 eV from the valence-band top, at a charge of 0. Methods can differ by half an eV or more on such a carrier, even on one structure."]}, "run_times": {"this_property": ["Our DFT code, r²SCAN single point (26 atoms, 30 k-points): 6 s on 4 vCPUs (AMD EPYC 9R45).", "Our DFT code, HSE06 single point with band energies (26 atoms, 30 k-points, bands at 2 k-points): 2.6 min on 16 vCPUs (AMD EPYC).", "Our DFT code, r²SCAN single point with band energies (26 atoms, 60 k-points, bands at 4 k-points): 9 s on 16 vCPUs (AMD EPYC).", "Our DFT code, r²SCAN DFPT Γ-point phonons, permittivity and Born charges with their ground state (26 atoms, 45 k-points, further k-points of its own for the field's response): 61 s on 16 vCPUs (AMD EPYC).", "pydefect, finite-size charge corrections, 18 runs: 1 to 4 s each on 4 vCPUs, summing to 47 s.", "Its runs, timed or not, include those on the perfect crystal, and the semilocal search for the defect's structures."]}}